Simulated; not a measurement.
{"material": "amorphous Ge₂₃Se₅₈Te₁₉", "family": "infrared chalcogenide glasses", "design": {"base": "Se", "second": "Ge", "second_percent": 23, "third": "Te", "third_percent": 19, "fourth": null, "fourth_percent": 0}, "nominal_atomic_percent": {"Ge": 23.0, "Se": 58.0, "Te": 19.0}, "method": "One cell of this glass, which learned potentials quenched from the melt and DFT then relaxed. One cell's values scatter about the glass's. The melts were cooled under a load, which was chosen to bring six trial glasses near their measured densities. So fast a quench leaves more disorder than a real glass has, and the composition may really crystallise or unmix. VASP then calculated the cells in r²SCAN+rVV10 at one k-point, without spin. A cell counts as relaxed if no force is over 0.15 eV/Å. A learned potential proposes how the ions follow a strain or a field, and directions in which it slides are pinned. That can leave one cell's modulus a fifth too high. The moduli are Voigt's averages, an upper bound. Neighbours are counted within 0.4 Å of the sum of their covalent radii but not across four-membered rings, and their means are over the atoms. The mean bond length averages each kind of bond's median. The formation energy is from the elements' crystals and molecules, whose runs had their own cutoff and k-meshes, with no correction. The electrons' responses are plain r²SCAN's. The spectrum is of independent electrons on a finer mesh, with the empty bands raised by HSE06's shift. Tauc's line is fitted where α is 100,000 to 400,000 per cm. The index is at 1550 nm, from that spectrum alone. The index leaves out the defects' absorption, below the Tauc gap or under 0.25 eV in r²SCAN. A nearly gapless cell's index can be a fifth from the others'.", "check_against_measurements": {"summary": "Against measurements on chalcogenide films and glasses, this method's mean error, and its root-mean-square error in a change, were: density 3% low and 4% (32 cases, and 1 with no value); Young's modulus 14% low and 20% (32 cases); index 7% high and 11% (18 cases); dielectric constant κ 4% high and 24% (8 cases, and 2 with no value); Tauc gap 22% low and 29% (27 cases). Over amorphous materials of all sorts, they were 1% high and 2% for 50 bond lengths, and 1% high and 13% for 53 coordination numbers. Between like materials the Tauc gap did no better than predicting no change. There were too few cases to judge dielectric constant κ. No formation energy or thermal conductivity was compared.", "properties": {"density": {"bar": "met", "least_change_taken_as_resolved": "10%"}, "Young's modulus": {"bar": "missed, with an error in a change of 20%, against a bar of 13% and 44% for predicting no change", "least_change_taken_as_resolved": "22%"}, "refractive index": {"bar": "missed, with an error in a change of 11%, against a bar of 3.5% and 22% for predicting no change", "least_change_taken_as_resolved": "13%"}, "mean bond length": {"bar": "missed, with an error in a change of 2.7% among films, against a bar of 2% and 22% for predicting no change", "least_change_taken_as_resolved": "4%"}, "mean coordination number": {"bar": "missed, with an error in a change of 13% (15% among films), against a bar of 10% and 69% for predicting no change", "least_change_taken_as_resolved": "17%"}}, "failed": {"Tauc gap, between like materials": "an error in a change of 29%, against a bar of 9% and 24% for predicting no change"}}, "atoms_in_the_cell": {"Ge": 23, "Se": 58, "Te": 19}, "density_g_per_cm3": 4.651, "youngs_modulus_gpa": 17.6, "mean_coordination": 2.48, "mean_bond_length_angstrom": 2.449, "formation_energy_ev_per_atom": -0.116, "refractive_index": 2.88, "tauc_gap_ev": 1.308, "bulk_modulus_gpa": 14.251, "shear_modulus_gpa": 6.8, "hse06_gap_between_levels_at_gamma_ev": 0.6, "failures": ["It gave no response to a field. Its ε∞ was very uneven or far too large, as a level in the gap can make it, and is left out."], "structure_from_the_learned_potential": {"cubic_cell_side_angstrom": 14.626, "positions_angstrom": {"Ge": [[9.437, 5.17, 14.289], [6.89, 9.134, 9.576], [13.664, 14.427, 7.363], [6.428, 11.07, 12.527], [11.162, 0.029, 10.143], [0.205, 8.742, 12.465], [10.349, 11.043, 9.315], [6.763, 3.885, 6.148], [4.426, 1.316, 1.23], [12.502, 0.88, 4.057], [1.918, 7.206, 6.759], [1.783, 6.807, 10.646], [12.452, 3.432, 10.327], [8.851, 10.017, 3.363], [12.774, 5.787, 13.001], [0.097, 4.28, 12.816], [7.58, 5.888, 8.284], [8.318, 7.915, 0.524], [1.376, 1.854, 0.654], [9.219, 8.63, 6.875], [10.563, 12.903, 2.172], [13.985, 6.424, 5.252], [14.315, 13.33, 1.772]], "Se": [[10.982, 10.17, 7.226], [10.478, 2.241, 9.665], [14.297, 7.82, 10.33], [9.506, 8.078, 4.6], [2.54, 1.555, 2.71], [4.418, 1.364, 9.9], [11.679, 4.529, 0.108], [8.418, 5.817, 1.71], [4.716, 14.481, 11.698], [8.742, 3.211, 13.185], [7.044, 9.525, 7.235], [8.88, 9.778, 10.693], [0.67, 8.729, 2.747], [14.138, 0.454, 0.189], [11.933, 5.371, 5.836], [0.134, 11.083, 12.916], [13.17, 7.919, 13.968], [2.455, 8.0, 12.599], [11.71, 0.725, 6.289], [13.583, 2.902, 3.441], [1.703, 12.115, 1.519], [14.407, 8.263, 6.695], [10.852, 11.75, 12.571], [9.674, 13.308, 8.845], [10.703, 0.638, 2.472], [6.469, 6.854, 10.107], [13.752, 6.908, 2.908], [12.198, 11.017, 10.787], [11.46, 5.518, 11.047], [6.578, 6.225, 6.138], [6.183, 12.894, 8.595], [13.578, 2.326, 12.12], [8.496, 3.092, 4.736], [6.242, 8.926, 0.465], [7.368, 3.554, 8.442], [3.202, 1.497, 13.809], [12.519, 11.871, 1.268], [9.949, 11.94, 4.25], [1.096, 0.918, 6.916], [9.774, 6.766, 8.218], [13.472, 14.441, 9.72], [14.308, 14.003, 4.023], [9.99, 9.412, 1.359], [13.891, 3.975, 8.493], [3.201, 7.061, 8.777], [9.226, 7.185, 13.068], [1.966, 4.507, 11.332], [13.825, 12.116, 6.735], [0.657, 4.124, 0.482], [1.298, 5.134, 5.778], [8.87, 12.384, 0.505], [6.004, 3.029, 1.617], [2.972, 11.185, 7.392], [5.088, 10.078, 10.728], [6.102, 12.155, 5.123], [4.713, 2.848, 5.669], [3.584, 8.429, 5.574], [5.734, 13.974, 1.571]], "Te": [[6.265, 10.398, 3.013], [1.337, 2.55, 8.952], [3.71, 13.551, 8.54], [5.876, 0.819, 6.772], [4.141, 11.898, 13.732], [0.74, 11.249, 8.559], [5.571, 5.878, 13.432], [7.769, 14.609, 14.567], [2.179, 12.142, 11.774], [2.837, 8.066, 1.637], [11.682, 4.581, 3.428], [7.001, 13.6, 11.037], [2.263, 11.507, 3.956], [4.319, 4.847, 1.087], [4.134, 13.508, 4.271], [4.23, 6.811, 3.691], [11.103, 14.294, 12.709], [6.336, 3.567, 12.268], [7.881, 0.574, 4.882]]}}, "structure_relaxed_by_dft": {"cubic_cell_side_angstrom": 14.576, "positions_angstrom": {"Ge": [[9.433, 5.144, 14.22], [6.889, 9.124, 9.529], [13.68, 14.347, 7.345], [6.462, 11.026, 12.497], [11.131, 0.057, 10.066], [0.188, 8.718, 12.413], [10.347, 11.012, 9.278], [6.67, 3.856, 6.081], [4.395, 1.308, 1.207], [12.491, 0.812, 4.062], [1.891, 7.208, 6.65], [1.776, 6.809, 10.544], [12.449, 3.429, 10.245], [8.849, 9.978, 3.388], [12.754, 5.764, 12.927], [0.128, 4.281, 12.77], [7.492, 5.854, 8.252], [8.326, 7.89, 0.565], [1.316, 1.861, 0.679], [9.211, 8.551, 6.852], [10.508, 12.86, 2.172], [13.853, 6.388, 5.193], [14.264, 13.294, 1.751]], "Se": [[10.965, 10.099, 7.199], [10.437, 2.264, 9.611], [14.24, 7.845, 10.256], [9.553, 8.032, 4.572], [2.517, 1.538, 2.712], [4.376, 1.479, 9.938], [11.676, 4.5, 0.092], [8.429, 5.775, 1.715], [4.707, 14.446, 11.643], [8.733, 3.193, 13.12], [7.023, 9.451, 7.171], [8.888, 9.738, 10.652], [0.62, 8.637, 2.771], [14.003, 0.496, 0.208], [11.833, 5.302, 5.839], [0.115, 11.046, 12.938], [13.073, 7.91, 13.89], [2.44, 7.984, 12.516], [11.724, 0.714, 6.308], [13.538, 2.85, 3.456], [1.708, 12.088, 1.406], [14.308, 8.244, 6.61], [10.855, 11.726, 12.552], [9.659, 13.266, 8.758], [10.65, 0.633, 2.508], [6.405, 6.862, 10.072], [13.611, 6.837, 2.851], [12.207, 11.035, 10.736], [11.44, 5.5, 10.97], [6.583, 6.216, 6.067], [6.37, 13.033, 8.648], [13.582, 2.318, 12.032], [8.354, 2.901, 4.719], [6.249, 8.923, 0.516], [7.214, 3.517, 8.396], [3.122, 1.508, 13.759], [12.486, 11.787, 1.347], [9.883, 11.932, 4.275], [1.178, 0.86, 6.902], [9.716, 6.698, 8.228], [13.457, 14.427, 9.709], [14.302, 13.881, 4.025], [10.001, 9.392, 1.38], [13.905, 3.971, 8.423], [3.182, 7.031, 8.668], [9.186, 7.179, 13.029], [1.979, 4.512, 11.262], [13.808, 12.018, 6.743], [0.61, 4.14, 0.51], [1.28, 5.147, 5.636], [8.842, 12.338, 0.456], [5.982, 2.995, 1.66], [3.139, 11.362, 7.249], [5.105, 10.147, 10.661], [5.994, 12.036, 5.264], [4.53, 2.941, 5.639], [3.581, 8.453, 5.533], [5.688, 13.891, 1.499]], "Te": [[6.269, 10.331, 3.011], [1.363, 2.506, 8.94], [3.839, 13.377, 8.791], [5.521, 0.853, 6.789], [4.191, 11.933, 13.675], [0.898, 11.247, 8.483], [5.512, 5.817, 13.426], [7.734, 0.004, 14.487], [2.146, 12.031, 11.781], [2.766, 7.929, 1.646], [11.578, 4.463, 3.454], [7.119, 13.686, 11.145], [2.32, 11.488, 3.788], [4.263, 4.823, 1.191], [4.208, 13.513, 4.237], [4.29, 6.776, 3.67], [10.966, 14.313, 12.63], [6.296, 3.552, 12.23], [7.63, 0.402, 4.967]]}}, "run_times": ["melt and quench on a learned NEP in LAMMPS, and an anneal on PET-MAD-S 1.6, 6 runs (100 atoms): 954 to 1,214 s each on 4 vCPUs (AMD EPYC).", "r²SCAN+rVV10 relaxation in VASP, 6 runs (100 atoms): 484 to 1,536 s each on 16 vCPUs (AMD EPYC).", "r²SCAN response to a field in VASP, 3 runs (100 atoms): 3,259 to 3,468 s each on 16 vCPUs (AMD EPYC).", "r²SCAN+rVV10 force constants in VASP, 3 runs (100 atoms): 762 to 890 s each on 16 vCPUs (AMD EPYC).", "r²SCAN+rVV10 elastic constants in VASP, 6 runs (100 atoms): 907 to 2,455 s each on 16 vCPUs (AMD EPYC, Intel Xeon).", "HSE06 levels in VASP, 4 runs (100 atoms): 182 to 514 s each on 16 vCPUs (AMD EPYC).", "r²SCAN optical spectrum in VASP, 4 runs (100 atoms): 595 to 842 s each on 16 vCPUs (AMD EPYC).", "r²SCAN response to a field in VASP, with no result: 13,614 s on 16 vCPUs (AMD EPYC)."]}